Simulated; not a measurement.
{"material": "amorphous BLaO₃ on GaSb", "family": "amorphous insulators on silicon, germanium and other cubic channels", "design": {"channel": "GaSb", "host": "La", "guest": "B", "share": 0.5, "nitrogen": 0}, "what": "one periodic stack of amorphous BLaO₃ and GaSb(001), with two interfaces", "formula": "Ga48La32B32O108Sb40", "method": "A stack is periodic, with two abrupt interfaces on GaSb(001), and has no native oxide, interlayer, hydrogen or fixed charge. Both of the channel's faces end in Ga. The insulator has just enough extra anions to take the electrons of the faces' cut bonds. The insulator was melted and quenched between the faces by the learned potential PET-MAD, with every mass set to 25 u, under restraints that keep the channel whole, its back bonds free of anions, the anions apart and the film unpolarised. Then r²SCAN relaxed it for up to about eight steps at one k-point, with the channel's inner planes held, and lined up the two sides by the potentials at their atoms. The insulator's edges are medians over 6 cells of the glass alone, which PET-MAD quenched and r²SCAN relaxed. They are from PBE0 with 1/ε∞ of exact exchange, in one snapshot of PET-MAD's zero-point and 300 K vibrations. The channel's edges are HSE06's at r²SCAN's lattice, with the valence edge raised as spin–orbit coupling raises r²SCAN's. The code is our DFT code, but for the channel's lattice and spin–orbit shift and the glass's ε∞, which are VASP's.", "check_against_measurements": {"summary": "This method failed its check, against internal photoemission from one group on 12 channels and photoemission from seven groups on silicon. Between channels, a change in the insulator's conduction edge over the channel's valence edge was 0.68 eV off (root mean square), where 0.5 was allowed and predicting no change gives 0.70. A change of insulator was 0.69 eV off for electrons, against 0.64, and 0.87 for holes, against 0.92. Without silica, both were about twice as far off as predicting no change. Against internal photoemission, the conduction edges of insulators other than silica lay 0.5 eV too low on silicon, on average, and 0.5 eV too high on germanium. Barriers for holes were 0.7 eV too high on average, and Al₂O₃'s and HfO₂'s on silicon 0.9 to 2.3 eV too high. Nine of the alloy channels weren't compared, SiGe among them. The channel's gap, which the barrier for electrons subtracts, is unchecked, as are the density, the permittivity and the bonds.", "properties": {}}, "caveats": ["The potential feels no long-range field, and it sets where the ions near the interface end up, and so the interface's dipole. Melting eight pairs again in r²SCAN moved their mean barriers by up to 0.7 eV, and the standard errors leave that out.", "A stack has a gap if r²SCAN gives it over 0.3 eV at its one k-point. The others are averaged in, and the mean is unsound if they are the majority.", "By our own rule, a cell is partly crystallised if its cations' strongest Bragg peak is over half a perfect crystal's. Glassy ones have 0.15 to 0.4 of it, and some lie between.", "The hybrid's gaps of these glasses can miss those of real films by about 2 eV either way. Silica's is 9.9 eV against a measured 8.9 (Afanas'ev and Stesmans, 2000)."], "this_stack": {"electron_barrier_ev": 3.444, "hole_barrier_ev": 2.812, "r2scan_gap_at_one_k_point_ev": 1.221}, "mean_of_all_stacks": {"electron_barrier_ev": 3.051, "hole_barrier_ev": 3.205, "percent_with_a_gap": 90.0}, "partly_crystallised": false, "strongest_bragg_peak_of_the_cations": 0.16, "mean_atom_of_the_channel_faces": {"bonds_to_insulator_anions": 2.062, "bonds_to_insulator_cations": 0.062, "bonds_along_the_face": 0.0, "share_with_under_four_bonds": 0.0}, "largest_force_left_ev_angstrom": 0.278, "quench_ps": 13.8, "structure_from_learned_potential": {"lattice_angstrom": [[12.272, 0.0, 0.0], [0.0, 12.272, 0.0], [0.0, 0.0, 33.583]], "sites_fractional": [["Ga", 0.0035, 0.0055, 0.4556], ["Ga", 0.2626, 0.274, 0.4519], ["Ga", 0.0322, 0.5059, 0.4559], ["Ga", 0.2437, 0.7059, 0.461], ["Ga", 0.5224, 0.0147, 0.4502], ["Ga", 0.7387, 0.2265, 0.4615], ["Ga", 0.4716, 0.4861, 0.4523], ["Ga", 0.743, 0.7397, 0.4564], ["Sb", 0.1168, 0.3652, 0.4057], ["Sb", 0.3743, 0.1264, 0.4118], ["Sb", 0.126, 0.8598, 0.4176], ["Sb", 0.3772, 0.6292, 0.4061], ["Sb", 0.6249, 0.3691, 0.4159], ["Sb", 0.8705, 0.1222, 0.4107], ["Sb", 0.6296, 0.8701, 0.4088], ["Sb", 0.8851, 0.6246, 0.414], ["Ga", 0.9911, 0.2421, 0.3632], ["Ga", 0.2448, 0.9929, 0.3684], ["Ga", 0.0013, 0.7506, 0.3663], ["Ga", 0.2473, 0.498, 0.3644], ["Ga", 0.5021, 0.2508, 0.366], ["Ga", 0.7501, 0.9994, 0.3642], ["Ga", 0.5024, 0.7528, 0.363], ["Ga", 0.7515, 0.4994, 0.3686], ["Sb", 0.125, 0.125, 0.3197], ["Sb", 0.375, 0.375, 0.3197], ["Sb", 0.125, 0.625, 0.3197], ["Sb", 0.375, 0.875, 0.3197], ["Sb", 0.625, 0.125, 0.3197], ["Sb", 0.875, 0.375, 0.3197], ["Sb", 0.625, 0.625, 0.3197], ["Sb", 0.875, 0.875, 0.3197], ["Ga", 0.0, 0.0, 0.2741], ["Ga", 0.25, 0.25, 0.2741], ["Ga", 0.0, 0.5, 0.2741], ["Ga", 0.25, 0.75, 0.2741], ["Ga", 0.5, 0.0, 0.2741], ["Ga", 0.75, 0.25, 0.2741], ["Ga", 0.5, 0.5, 0.2741], ["Ga", 0.75, 0.75, 0.2741], ["Sb", 0.125, 0.375, 0.2284], ["Sb", 0.375, 0.125, 0.2284], ["Sb", 0.125, 0.875, 0.2284], ["Sb", 0.375, 0.625, 0.2284], ["Sb", 0.625, 0.375, 0.2284], ["Sb", 0.875, 0.125, 0.2284], ["Sb", 0.625, 0.875, 0.2284], ["Sb", 0.875, 0.625, 0.2284], ["Ga", 0.0, 0.25, 0.1827], ["Ga", 0.25, 0.0, 0.1827], ["Ga", 0.0, 0.75, 0.1827], ["Ga", 0.25, 0.5, 0.1827], ["Ga", 0.5, 0.25, 0.1827], ["Ga", 0.75, 0.0, 0.1827], ["Ga", 0.5, 0.75, 0.1827], ["Ga", 0.75, 0.5, 0.1827], ["Sb", 0.125, 0.125, 0.137], ["Sb", 0.375, 0.375, 0.137], ["Sb", 0.125, 0.625, 0.137], ["Sb", 0.375, 0.875, 0.137], ["Sb", 0.625, 0.125, 0.137], ["Sb", 0.875, 0.375, 0.137], ["Sb", 0.625, 0.625, 0.137], ["Sb", 0.875, 0.875, 0.137], ["Ga", 0.0042, 0.9989, 0.0934], ["Ga", 0.2549, 0.2491, 0.0912], ["Ga", 0.9995, 0.5028, 0.0905], ["Ga", 0.2594, 0.7369, 0.0906], ["Ga", 0.4978, 0.0021, 0.0893], ["Ga", 0.7557, 0.2445, 0.0934], ["Ga", 0.49, 0.5061, 0.0909], ["Ga", 0.7509, 0.7505, 0.0908], ["Sb", 0.1368, 0.3823, 0.0464], ["Sb", 0.3919, 0.1442, 0.0414], ["Sb", 0.1327, 0.8754, 0.0496], ["Sb", 0.3948, 0.6407, 0.0395], ["Sb", 0.6257, 0.3725, 0.0525], ["Sb", 0.8969, 0.1389, 0.0488], ["Sb", 0.627, 0.8743, 0.0423], ["Sb", 0.8866, 0.64, 0.0445], ["Ga", 0.0528, 0.2328, 0.0011], ["Ga", 0.2409, 0.0218, 0.0083], ["Ga", 0.9806, 0.8041, 0.0002], ["Ga", 0.2586, 0.5093, 0.0004], ["Ga", 0.526, 0.2966, 0.9892], ["Ga", 0.7822, 0.9955, 0.0115], ["Ga", 0.59, 0.7452, 0.9769], ["Ga", 0.7321, 0.5214, 0.014], ["O", 0.0155, 0.1572, 0.6322], ["O", 0.1018, 0.1071, 0.4728], ["La", 0.9169, 0.0484, 0.694], ["B", 0.7763, 0.4597, 0.6126], ["O", 0.0785, 0.2142, 0.6953], ["O", 0.6723, 0.3839, 0.7687], ["La", 0.1649, 0.0965, 0.918], ["O", 0.6558, 0.6302, 0.4758], ["O", 0.6682, 0.3065, 0.905], ["B", 0.2757, 0.2631, 0.7898], ["O", 0.1581, 0.6408, 0.614], ["O", 0.1744, 0.5753, 0.9621], ["O", 0.131, 0.111, 0.9888], ["O", 0.9111, 0.1653, 0.7578], ["O", 0.9508, 0.3841, 0.8133], ["O", 0.1893, 0.1199, 0.6037], ["O", 0.2846, 0.3451, 0.7625], ["B", 0.1195, 0.1755, 0.504], ["O", 0.9085, 0.7695, 0.6212], ["O", 0.8095, 0.1042, 0.9059], ["B", 0.9388, 0.4932, 0.8029], ["B", 0.9769, 0.4714, 0.7153], ["B", 0.8199, 0.8328, 0.6326], ["O", 0.3415, 0.2795, 0.6282], ["O", 0.5062, 0.2205, 0.7439], ["B", 0.236, 0.573, 0.6308], ["O", 0.2883, 0.9745, 0.958], ["O", 0.5894, 0.6772, 0.5418], ["La", 0.8353, 0.2812, 0.942], ["O", 0.4307, 0.9562, 0.8885], ["O", 0.0301, 0.2756, 0.9477], ["O", 0.9582, 0.586, 0.5623], ["B", 0.1408, 0.9077, 0.7113], ["O", 0.8104, 0.7141, 0.7503], ["La", 0.7553, 0.3625, 0.8308], ["La", 0.0033, 0.7253, 0.7433], ["La", 0.2107, 0.3162, 0.5723], ["O", 0.3462, 0.2675, 0.8237], ["O", 0.6785, 0.0644, 0.5432], ["O", 0.0768, 0.9928, 0.881], ["B", 0.4382, 0.2463, 0.7138], ["B", 0.5379, 0.5458, 0.8462], ["O", 0.3482, 0.8456, 0.7648], ["La", 0.6379, 0.2797, 0.5612], ["O", 0.0235, 0.5569, 0.7909], ["La", 0.3259, 0.7274, 0.7072], ["O", 0.4323, 0.5764, 0.7389], ["La", 0.0533, 0.2967, 0.7614], ["B", 0.0001, 0.4935, 0.544], ["O", 0.7415, 0.0995, 0.9717], ["O", 0.5732, 0.4436, 0.8407], ["O", 0.0549, 0.1917, 0.5361], ["La", 0.2537, 0.3757, 0.6854], ["O", 0.54, 0.975, 0.5045], ["B", 0.6213, 0.0531, 0.5097], ["O", 0.7479, 0.0456, 0.7218], ["La", 0.6304, 0.9056, 0.7053], ["O", 0.0171, 0.5477, 0.8843], ["O", 0.1831, 0.5535, 0.4661], ["O", 0.5409, 0.2018, 0.9466], ["O", 0.4574, 0.3532, 0.696], ["O", 0.727, 0.8276, 0.6079], ["O", 0.2912, 0.499, 0.6078], ["La", 0.0004, 0.5207, 0.6292], ["O", 0.4651, 0.8057, 0.9526], ["O", 0.8186, 0.8969, 0.6657], ["O", 0.3343, 0.1116, 0.8684], ["O", 0.7778, 0.4394, 0.9707], ["La", 0.6728, 0.5316, 0.9221], ["O", 0.7811, 0.2502, 0.5123], ["O", 0.8038, 0.562, 0.6247], ["B", 0.3026, 0.2184, 0.8576], ["O", 0.9116, 0.9674, 0.4986], ["O", 0.7888, 0.8123, 0.502], ["O", 0.2542, 0.8816, 0.6051], ["O", 0.2874, 0.7219, 0.5108], ["O", 0.8389, 0.3781, 0.6327], ["B", 0.525, 0.641, 0.744], ["O", 0.2506, 0.5053, 0.8658], ["B", 0.4081, 0.0282, 0.8593], ["B", 0.0678, 0.2376, 0.6563], ["O", 0.7831, 0.213, 0.6009], ["La", 0.1346, 0.6689, 0.8384], ["La", 0.7109, 0.2294, 0.7292], ["O", 0.3126, 0.4105, 0.9569], ["O", 0.8586, 0.4318, 0.8928], ["O", 0.601, 0.6008, 0.7711], ["O", 0.4473, 0.0135, 0.8214], ["B", 0.4345, 0.3066, 0.6093], ["La", 0.3426, 0.0451, 0.6441], ["La", 0.8418, 0.8087, 0.9178], ["La", 0.7126, 0.0231, 0.85], ["O", 0.2796, 0.7275, 0.8921], ["O", 0.423, 0.5663, 0.8406], ["O", 0.4451, 0.3099, 0.5693], ["B", 0.8534, 0.128, 0.7903], ["O", 0.5778, 0.1445, 0.8813], ["La", 0.0612, 0.9605, 0.8152], ["O", 0.7579, 0.1826, 0.8012], ["La", 0.488, 0.0008, 0.9514], ["O", 0.6679, 0.7307, 0.9295], ["O", 0.9473, 0.8124, 0.5399], ["O", 0.6225, 0.6012, 0.989], ["La", 0.7501, 0.7154, 0.8145], ["B", 0.0849, 0.0901, 0.6074], ["O", 0.2149, 0.2392, 0.5023], ["B", 0.586, 0.6203, 0.5073], ["B", 0.5271, 0.9334, 0.8071], ["B", 0.3466, 0.8258, 0.6156], ["O", 0.2501, 0.5698, 0.6715], ["O", 0.2281, 0.2636, 0.8818], ["O", 0.0327, 0.7804, 0.9498], ["O", 0.8308, 0.5326, 0.8042], ["B", 0.3553, 0.5246, 0.8712], ["O", 0.5059, 0.4198, 0.9572], ["O", 0.9839, 0.4729, 0.5045], ["O", 0.5027, 0.541, 0.503], ["O", 0.8834, 0.0423, 0.8129], ["O", 0.5703, 0.8592, 0.8323], ["O", 0.0835, 0.4404, 0.7137], ["O", 0.4116, 0.7732, 0.5879], ["O", 0.2093, 0.7112, 0.7722], ["B", 0.8154, 0.2652, 0.6352], ["O", 0.6277, 0.1184, 0.4749], ["O", 0.9441, 0.5701, 0.6995], ["O", 0.7967, 0.8576, 0.8561], ["O", 0.5401, 0.7307, 0.721], ["O", 0.8985, 0.4034, 0.7309], ["O", 0.2264, 0.9772, 0.7055], ["O", 0.0016, 0.7843, 0.8109], ["La", 0.4853, 0.4196, 0.7752], ["B", 0.2623, 0.805, 0.7861], ["B", 0.8863, 0.8629, 0.5126], ["O", 0.4843, 0.0244, 0.6028], ["B", 0.4086, 0.4442, 0.9408], ["O", 0.2535, 0.4731, 0.5261], ["O", 0.5343, 0.3291, 0.6309], ["B", 0.5954, 0.2213, 0.909], ["O", 0.8226, 0.2148, 0.6706], ["La", 0.2214, 0.7611, 0.9517], ["La", 0.7939, 0.6804, 0.5662], ["O", 0.1077, 0.3311, 0.6391], ["O", 0.226, 0.8517, 0.8205], ["O", 0.0279, 0.0051, 0.5913], ["O", 0.5635, 0.9573, 0.7709], ["O", 0.1386, 0.8038, 0.6955], ["O", 0.3481, 0.1934, 0.7026], ["O", 0.2029, 0.18, 0.7874], ["La", 0.4643, 0.7638, 0.8828], ["La", 0.1379, 0.4269, 0.9166], ["O", 0.6008, 0.628, 0.8595], ["O", 0.6819, 0.9661, 0.9245], ["O", 0.3294, 0.4158, 0.4645], ["O", 0.8365, 0.6227, 0.8905], ["O", 0.0491, 0.4219, 0.5695], ["B", 0.5498, 0.3641, 0.6699], ["B", 0.7446, 0.0548, 0.9338], ["La", 0.8867, 0.1181, 0.5513], ["La", 0.5622, 0.8939, 0.5732], ["La", 0.7536, 0.5371, 0.7282], ["B", 0.253, 0.4806, 0.4869], ["O", 0.416, 0.5104, 0.9066], ["O", 0.0497, 0.9353, 0.7355], ["O", 0.6436, 0.3972, 0.6846], ["O", 0.4804, 0.0061, 0.696], ["B", 0.9066, 0.5349, 0.8888], ["O", 0.3841, 0.8331, 0.6537], ["La", 0.3762, 0.0367, 0.7494], ["O", 0.8644, 0.8924, 0.9849], ["La", 0.3739, 0.613, 0.5543], ["La", 0.0802, 0.8142, 0.5915], ["O", 0.7117, 0.44, 0.581]]}, "structure_after_r2scan": {"lattice_angstrom": [[12.272, 0.0, 0.0], [0.0, 12.272, 0.0], [0.0, 0.0, 33.583]], "sites_fractional": [["Ga", 0.0007, 0.0103, 0.4535], ["Ga", 0.2641, 0.2756, 0.4508], ["Ga", 0.0345, 0.4986, 0.4586], ["Ga", 0.2297, 0.7106, 0.4656], ["Ga", 0.5203, 0.0118, 0.4492], ["Ga", 0.7382, 0.2233, 0.4591], ["Ga", 0.4682, 0.4896, 0.4517], ["Ga", 0.738, 0.7386, 0.4556], ["Sb", 0.1183, 0.3673, 0.4051], ["Sb", 0.3742, 0.1266, 0.4115], ["Sb", 0.1209, 0.86, 0.418], ["Sb", 0.3694, 0.6356, 0.4087], ["Sb", 0.6213, 0.37, 0.4164], ["Sb", 0.8692, 0.1234, 0.4084], ["Sb", 0.6253, 0.8664, 0.4077], ["Sb", 0.8866, 0.622, 0.4168], ["Ga", 0.9926, 0.2438, 0.3626], ["Ga", 0.2434, 0.9915, 0.3686], ["Ga", 0.9993, 0.7478, 0.3666], ["Ga", 0.2482, 0.5007, 0.3647], ["Ga", 0.5024, 0.2508, 0.3657], ["Ga", 0.7484, 0.9974, 0.3638], ["Ga", 0.4976, 0.7489, 0.3627], ["Ga", 0.7518, 0.4994, 0.3694], ["Sb", 0.125, 0.125, 0.3197], ["Sb", 0.375, 0.375, 0.3197], ["Sb", 0.125, 0.625, 0.3197], ["Sb", 0.375, 0.875, 0.3197], ["Sb", 0.625, 0.125, 0.3197], ["Sb", 0.875, 0.375, 0.3197], ["Sb", 0.625, 0.625, 0.3197], ["Sb", 0.875, 0.875, 0.3197], ["Ga", 0.0, 0.0, 0.2741], ["Ga", 0.25, 0.25, 0.2741], ["Ga", 0.0, 0.5, 0.2741], ["Ga", 0.25, 0.75, 0.2741], ["Ga", 0.5, 0.0, 0.2741], ["Ga", 0.75, 0.25, 0.2741], ["Ga", 0.5, 0.5, 0.2741], ["Ga", 0.75, 0.75, 0.2741], ["Sb", 0.125, 0.375, 0.2284], ["Sb", 0.375, 0.125, 0.2284], ["Sb", 0.125, 0.875, 0.2284], ["Sb", 0.375, 0.625, 0.2284], ["Sb", 0.625, 0.375, 0.2284], ["Sb", 0.875, 0.125, 0.2284], ["Sb", 0.625, 0.875, 0.2284], ["Sb", 0.875, 0.625, 0.2284], ["Ga", 0.0, 0.25, 0.1827], ["Ga", 0.25, 0.0, 0.1827], ["Ga", 0.0, 0.75, 0.1827], ["Ga", 0.25, 0.5, 0.1827], ["Ga", 0.5, 0.25, 0.1827], ["Ga", 0.75, 0.0, 0.1827], ["Ga", 0.5, 0.75, 0.1827], ["Ga", 0.75, 0.5, 0.1827], ["Sb", 0.125, 0.125, 0.137], ["Sb", 0.375, 0.375, 0.137], ["Sb", 0.125, 0.625, 0.137], ["Sb", 0.375, 0.875, 0.137], ["Sb", 0.625, 0.125, 0.137], ["Sb", 0.875, 0.375, 0.137], ["Sb", 0.625, 0.625, 0.137], ["Sb", 0.875, 0.875, 0.137], ["Ga", 0.0028, 0.0004, 0.0938], ["Ga", 0.2533, 0.2501, 0.0915], ["Ga", 0.9977, 0.5028, 0.0904], ["Ga", 0.2581, 0.7384, 0.0902], ["Ga", 0.4979, 0.003, 0.0883], ["Ga", 0.7536, 0.2476, 0.0934], ["Ga", 0.4889, 0.5077, 0.091], ["Ga", 0.7475, 0.7526, 0.0906], ["Sb", 0.1328, 0.3794, 0.0468], ["Sb", 0.3863, 0.1441, 0.0414], ["Sb", 0.1296, 0.8766, 0.0497], ["Sb", 0.3931, 0.642, 0.0394], ["Sb", 0.6227, 0.374, 0.0525], ["Sb", 0.8933, 0.138, 0.0494], ["Sb", 0.6226, 0.8733, 0.0408], ["Sb", 0.8767, 0.6353, 0.0447], ["Ga", 0.0457, 0.2294, 0.0014], ["Ga", 0.2366, 0.0222, 0.0066], ["Ga", 0.9734, 0.7968, 0.0034], ["Ga", 0.2563, 0.5073, 0.0023], ["Ga", 0.5142, 0.2896, 0.9927], ["Ga", 0.7808, 0.994, 0.0116], ["Ga", 0.5938, 0.7461, 0.9732], ["Ga", 0.7166, 0.5259, 0.0115], ["O", 0.0124, 0.1332, 0.6253], ["O", 0.1028, 0.1089, 0.4694], ["La", 0.8968, 0.041, 0.6896], ["B", 0.777, 0.4682, 0.6071], ["O", 0.0406, 0.19, 0.6915], ["O", 0.659, 0.3775, 0.7676], ["La", 0.1537, 0.0761, 0.9152], ["O", 0.6707, 0.6248, 0.4826], ["O", 0.6526, 0.2893, 0.9017], ["B", 0.264, 0.2824, 0.7887], ["O", 0.1841, 0.6508, 0.6012], ["O", 0.1683, 0.5741, 0.9655], ["O", 0.1314, 0.1153, 0.9849], ["O", 0.8772, 0.1614, 0.7521], ["O", 0.9312, 0.3589, 0.8096], ["O", 0.1868, 0.1121, 0.5945], ["O", 0.2813, 0.3615, 0.7612], ["B", 0.1163, 0.1776, 0.5007], ["O", 0.9363, 0.7553, 0.6084], ["O", 0.8086, 0.1058, 0.9046], ["B", 0.9295, 0.4688, 0.7996], ["B", 0.9635, 0.4577, 0.7098], ["B", 0.8498, 0.8248, 0.6202], ["O", 0.3404, 0.2748, 0.623], ["O", 0.484, 0.2248, 0.7421], ["B", 0.2342, 0.5831, 0.6283], ["O", 0.2826, 0.9652, 0.958], ["O", 0.5813, 0.6853, 0.5421], ["La", 0.8193, 0.2826, 0.9419], ["O", 0.3913, 0.9608, 0.8842], ["O", 0.0096, 0.2833, 0.9512], ["O", 0.9694, 0.586, 0.5524], ["B", 0.1145, 0.9086, 0.7154], ["O", 0.8062, 0.7024, 0.7502], ["La", 0.74, 0.3526, 0.8293], ["La", 0.9947, 0.7066, 0.7421], ["La", 0.2016, 0.305, 0.5702], ["O", 0.3191, 0.2901, 0.8261], ["O", 0.6768, 0.0657, 0.5416], ["O", 0.0506, 0.9593, 0.8879], ["B", 0.4174, 0.2525, 0.7119], ["B", 0.5283, 0.5563, 0.8469], ["O", 0.3108, 0.851, 0.7649], ["La", 0.6398, 0.2901, 0.5565], ["O", 0.0203, 0.5238, 0.7877], ["La", 0.305, 0.7285, 0.7074], ["O", 0.4134, 0.5762, 0.7361], ["La", 0.0347, 0.2788, 0.7554], ["B", 0.0131, 0.4853, 0.5443], ["O", 0.7458, 0.0971, 0.9709], ["O", 0.5752, 0.4594, 0.8407], ["O", 0.0486, 0.1944, 0.5318], ["La", 0.2451, 0.386, 0.6793], ["O", 0.5365, 0.9767, 0.5039], ["B", 0.6203, 0.0528, 0.5081], ["O", 0.7174, 0.0383, 0.7104], ["La", 0.5815, 0.9142, 0.7001], ["O", 0.0048, 0.5334, 0.8835], ["O", 0.1843, 0.5538, 0.4676], ["O", 0.5365, 0.195, 0.9505], ["O", 0.4442, 0.3556, 0.6923], ["O", 0.758, 0.8252, 0.5948], ["O", 0.3111, 0.5089, 0.6161], ["La", 0.9969, 0.5648, 0.6263], ["O", 0.484, 0.8017, 0.9395], ["O", 0.8531, 0.8864, 0.6534], ["O", 0.3156, 0.1264, 0.8672], ["O", 0.765, 0.4449, 0.9686], ["La", 0.6646, 0.5375, 0.9201], ["O", 0.781, 0.2504, 0.5091], ["O", 0.8064, 0.5727, 0.6167], ["B", 0.2745, 0.2308, 0.8574], ["O", 0.9045, 0.9762, 0.4955], ["O", 0.7756, 0.8282, 0.4982], ["O", 0.2589, 0.8864, 0.6013], ["O", 0.2467, 0.735, 0.5178], ["O", 0.8237, 0.3881, 0.6316], ["B", 0.5067, 0.6408, 0.7412], ["O", 0.2439, 0.495, 0.8696], ["B", 0.3836, 0.0407, 0.8567], ["B", 0.0588, 0.2119, 0.6527], ["O", 0.7805, 0.224, 0.5968], ["La", 0.1243, 0.6379, 0.8363], ["La", 0.6905, 0.2238, 0.7253], ["O", 0.3066, 0.4096, 0.9586], ["O", 0.8348, 0.4336, 0.8901], ["O", 0.5849, 0.5982, 0.7666], ["O", 0.4255, 0.0317, 0.8191], ["B", 0.4339, 0.3066, 0.6053], ["La", 0.3332, 0.0477, 0.6402], ["La", 0.856, 0.8144, 0.9177], ["La", 0.7093, 0.0218, 0.8504], ["O", 0.2601, 0.7178, 0.8902], ["O", 0.411, 0.5636, 0.8419], ["O", 0.4484, 0.3064, 0.5654], ["B", 0.8347, 0.1336, 0.7884], ["O", 0.5589, 0.1191, 0.8881], ["La", 0.0081, 0.9237, 0.822], ["O", 0.7304, 0.1704, 0.7983], ["La", 0.4878, 0.9958, 0.9428], ["O", 0.7073, 0.7217, 0.9387], ["O", 0.9533, 0.801, 0.5222], ["O", 0.6002, 0.6001, 0.9879], ["La", 0.7671, 0.7049, 0.8162], ["B", 0.0837, 0.0765, 0.5981], ["O", 0.2133, 0.2392, 0.5005], ["B", 0.5832, 0.6247, 0.5086], ["B", 0.5077, 0.9549, 0.8049], ["B", 0.3466, 0.8279, 0.6151], ["O", 0.1987, 0.5813, 0.6673], ["O", 0.1934, 0.2612, 0.882], ["O", 0.0236, 0.767, 0.9529], ["O", 0.8262, 0.5185, 0.8018], ["B", 0.349, 0.5161, 0.8735], ["O", 0.5002, 0.4107, 0.9594], ["O", 0.013, 0.4395, 0.5069], ["O", 0.4954, 0.5539, 0.5012], ["O", 0.8869, 0.0718, 0.8155], ["O", 0.5588, 0.89, 0.832], ["O", 0.068, 0.4209, 0.7076], ["O", 0.4169, 0.7758, 0.5891], ["O", 0.192, 0.6986, 0.7721], ["B", 0.8042, 0.2745, 0.6326], ["O", 0.6294, 0.1131, 0.4722], ["O", 0.9353, 0.5609, 0.6958], ["O", 0.8177, 0.8692, 0.8509], ["O", 0.5154, 0.7355, 0.7206], ["O", 0.8837, 0.3959, 0.7272], ["O", 0.1895, 0.9869, 0.7064], ["O", 0.9714, 0.7411, 0.8122], ["La", 0.4728, 0.424, 0.7742], ["B", 0.2314, 0.7996, 0.7861], ["B", 0.8812, 0.8675, 0.5049], ["O", 0.4987, 0.9996, 0.6119], ["B", 0.4045, 0.4373, 0.9422], ["O", 0.2575, 0.4744, 0.5275], ["O", 0.5291, 0.337, 0.6279], ["B", 0.5827, 0.2071, 0.9116], ["O", 0.8068, 0.2183, 0.6669], ["La", 0.2086, 0.7559, 0.9507], ["La", 0.8005, 0.6737, 0.5539], ["O", 0.117, 0.2969, 0.6382], ["O", 0.1893, 0.8379, 0.821], ["O", 0.0325, 0.9945, 0.578], ["O", 0.53, 0.9649, 0.7666], ["O", 0.1214, 0.8041, 0.6998], ["O", 0.3235, 0.2054, 0.7007], ["O", 0.1987, 0.1935, 0.7832], ["La", 0.4294, 0.7728, 0.871], ["La", 0.1268, 0.4222, 0.9209], ["O", 0.5814, 0.6458, 0.8606], ["O", 0.6938, 0.9583, 0.9241], ["O", 0.3299, 0.416, 0.4653], ["O", 0.8313, 0.6249, 0.8828], ["O", 0.0535, 0.4301, 0.5767], ["B", 0.538, 0.3692, 0.6675], ["B", 0.7504, 0.0516, 0.9333], ["La", 0.8826, 0.119, 0.5502], ["La", 0.5739, 0.8903, 0.5716], ["La", 0.7412, 0.5296, 0.7279], ["B", 0.2548, 0.4808, 0.4884], ["O", 0.415, 0.4982, 0.9069], ["O", 0.0251, 0.9259, 0.7415], ["O", 0.6297, 0.4038, 0.6839], ["O", 0.437, 0.0163, 0.6963], ["B", 0.8929, 0.5308, 0.885], ["O", 0.3697, 0.8288, 0.6548], ["La", 0.3337, 0.0488, 0.7496], ["O", 0.8697, 0.8956, 0.9858], ["La", 0.3664, 0.6187, 0.5571], ["La", 0.1038, 0.812, 0.5694], ["O", 0.7165, 0.4508, 0.574]]}, "definitions": "The barrier for holes is the channel's valence edge less the insulator's, and that for electrons is the insulator's conduction edge less the channel's. By our own rule, the glass's valence edge passes over one filled level for every 20 anions, which in oxides usually puts it 0.2 to 0.7 eV under the highest, and with nitrogen can put it further. Its conduction edge passes over up to as many empty levels that are spread over fewer than ten atoms.", "run_times": ["r²SCAN and HSE06 on the channel's crystal in our DFT code (8 atoms): 64 s on 16 vCPUs (AMD EPYC).", "melt, quench and vibrations of the glass with PET-MAD, 6 runs (105 atoms): 2,543 to 3,599 s each on 4 vCPUs (AMD EPYC).", "r²SCAN relaxation of the glass in our DFT code, 6 runs (105 atoms): 509 to 1,582 s each on 16 vCPUs (AMD EPYC, Intel Xeon).", "levels of the glass in our DFT code, once with HSE06 and twice with dielectric-dependent PBE0, 6 runs (105 atoms): 310 to 677 s each on 16 vCPUs (AMD EPYC, Intel Xeon).", "melt and quench of the insulator on the channel with PET-MAD, 10 runs (260 atoms): 975 to 1,771 s each on 16 vCPUs (AMD EPYC).", "r²SCAN relaxation of the stack in our DFT code, 10 runs (260 atoms): 369 to 1,044 s each on 16 vCPUs (AMD EPYC, Intel Xeon)."]}